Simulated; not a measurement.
{"material": "amorphous Hf₀.₅La₀.₅O₁.₅N₀.₁₇ on 4H-SiC", "family": "amorphous insulators on GaN and silicon carbide", "design": {"channel": "4H-SiC", "host": "La", "guest": "Hf", "share": 0.5, "nitrogen": 0.1}, "what": "one periodic stack of partly crystallised Hf₀.₅La₀.₅O₁.₅N₀.₁₇ and 4H-SiC(0001), with two interfaces", "formula": "Hf17La17C120H24N7O61Si120", "method": "Quenched from the melt with the learned potential PET-MAD, and partly relaxed in r²SCAN with the channel's inner planes held. The barriers use this stack's line-up, HSE06 edges for the channel, and dielectric-dependent PBE0 edges for the vibrating glass. The channel is two mirrored halves, whose backs are capped with hydrogen and face each other across a gap.", "check_against_measurements": {"summary": "Barriers for holes were compared with 18 photoemission values from three groups, mostly of simple oxides on GaN. A change of insulator within one group's values was 0.63 eV off, against 1.03 eV for predicting no change, but among the metal oxides alone it was hardly better than predicting no change. Barriers for electrons failed the same check (1.6 eV off, no better than no change), and oxynitrides, the interface's own dipole and the other properties are unchecked.", "properties": {"barrier for holes": {"bar": "missed, with an error in a change of 0.63 eV, where 0.5 was allowed and predicting no change gives 1.03", "least_change_taken_as_resolved": "0.65 eV"}}, "failed": {"barrier for electrons": "an error in a change of 1.63 eV, against a bar of 0.50 and 1.60 for predicting no change"}}, "known_limit": "Against 12 measured cases on GaN and SiC, ten of this method's conduction edges were within about 0.8 eV, as often high as low. MgO's was about 3 eV too low, and that of an oxide of Al and Ti 1.5 eV too high. So a change in the barrier for electrons between insulators was no better than predicting none.", "caveats": ["By our own rule, a cell is partly crystallised if its cations' strongest Bragg peak is over half a perfect crystal's. Glassy ones have 0.15 to 0.4 of it, and some lie between.", "The hybrid's gaps of these glasses can miss those of real films by about 2 eV either way. Silica's is 9.9 eV against a measured 8.9 (Afanas'ev and Stesmans, 2000), and MgO's barriers on GaN are 2.3 eV for holes and 0.1 for electrons, against a measured 1.2 and 2.8 (Supardan and colleagues, 2019)."], "against_photoemission": "This very pair wasn't compared. In the check's Al₂Hf₂O₇ on 4H-SiC, the insulator's conduction edge over the channel's valence edge is 0.24 eV below one group's measured value, and the barrier for holes is 1.01 eV above one group's measured value. In the check's HfO₂ on 4H-SiC, the insulator's conduction edge over the channel's valence edge is 0.23 eV above one group's measured value, and the barrier for holes is 0.57 eV above one group's measured value. Nitrogen moves the valence edge, and this design may miss by another amount.", "quench_ps": 13.8, "partly_crystallised": true, "strongest_bragg_peak_of_the_cations": 0.52, "barriers_ev": {"electrons": 0.764, "holes": 1.029}, "r2scan_gap_at_one_k_point_ev": 1.389, "largest_force_left_ev_angstrom": 0.388, "structure_from_learned_potential": {"lattice_angstrom": [[9.228, 5.328, 0.0], [-9.228, 5.328, 0.0], [0.0, 0.0, 45.099]], "sites_fractional": [["Si", 0.995, 0.4963, 0.6099], ["Si", 0.1657, 0.8344, 0.6082], ["Si", 0.9958, 0.9946, 0.6081], ["Si", 0.1578, 0.3266, 0.6076], ["Si", 0.3303, 0.666, 0.6088], ["Si", 0.3298, 0.1635, 0.6045], ["Si", 0.4875, 0.4909, 0.6078], ["Si", 0.659, 0.8283, 0.6101], ["Si", 0.4955, 0.0014, 0.6079], ["Si", 0.6621, 0.3315, 0.6076], ["Si", 0.8309, 0.6651, 0.6074], ["Si", 0.828, 0.1634, 0.6085], ["C", 0.1622, 0.664, 0.5949], ["C", 0.3302, 0.998, 0.5925], ["C", 0.1617, 0.1629, 0.5934], ["C", 0.325, 0.4963, 0.5939], ["C", 0.4965, 0.833, 0.5943], ["C", 0.4968, 0.3308, 0.5929], ["C", 0.6598, 0.6618, 0.5948], ["C", 0.8284, 0.9959, 0.5949], ["C", 0.664, 0.1656, 0.5938], ["C", 0.8306, 0.4977, 0.5941], ["C", 0.9976, 0.8315, 0.5934], ["C", 0.9941, 0.3304, 0.5939], ["Si", 0.1656, 0.6659, 0.5526], ["Si", 0.3329, 0.9996, 0.5513], ["Si", 0.166, 0.1659, 0.5516], ["Si", 0.3318, 0.4997, 0.5521], ["Si", 0.4995, 0.8332, 0.5524], ["Si", 0.4997, 0.333, 0.5514], ["Si", 0.6653, 0.6661, 0.5526], ["Si", 0.8321, 0.999, 0.5526], ["Si", 0.6666, 0.1665, 0.552], ["Si", 0.8333, 0.4996, 0.5522], ["Si", 0.9996, 0.833, 0.5519], ["Si", 0.9988, 0.3332, 0.5522], ["C", 0.1667, 0.5, 0.538], ["C", 0.3333, 0.8333, 0.538], ["C", 0.1667, 1.0, 0.538], ["C", 0.3333, 0.3333, 0.538], ["C", 0.5, 0.6667, 0.538], ["C", 0.5, 0.1667, 0.538], ["C", 0.6667, 0.5, 0.538], ["C", 0.8333, 0.8333, 0.538], ["C", 0.6667, 1.0, 0.538], ["C", 0.8333, 0.3333, 0.538], ["C", 0.0, 0.6667, 0.538], ["C", 0.0, 0.1667, 0.538], ["Si", 0.1667, 0.5, 0.496], ["Si", 0.3333, 0.8333, 0.496], ["Si", 0.1667, 1.0, 0.496], ["Si", 0.3333, 0.3333, 0.496], ["Si", 0.5, 0.6667, 0.496], ["Si", 0.5, 0.1667, 0.496], ["Si", 0.6667, 0.5, 0.496], ["Si", 0.8333, 0.8333, 0.496], ["Si", 0.6667, 1.0, 0.496], ["Si", 0.8333, 0.3333, 0.496], ["Si", 0.0, 0.6667, 0.496], ["Si", 0.0, 0.1667, 0.496], ["C", 0.1667, 0.6667, 0.482], ["C", 0.3333, 0.0, 0.482], ["C", 0.1667, 0.1667, 0.482], ["C", 0.3333, 0.5, 0.482], ["C", 0.5, 0.8333, 0.482], ["C", 0.5, 0.3333, 0.482], ["C", 0.6667, 0.6667, 0.482], ["C", 0.8333, 0.0, 0.482], ["C", 0.6667, 0.1667, 0.482], ["C", 0.8333, 0.5, 0.482], ["C", 0.0, 0.8333, 0.482], ["C", 0.0, 0.3333, 0.482], ["Si", 0.1667, 0.6667, 0.4401], ["Si", 0.3333, 0.0, 0.4401], ["Si", 0.1667, 0.1667, 0.4401], ["Si", 0.3333, 0.5, 0.4401], ["Si", 0.5, 0.8333, 0.4401], ["Si", 0.5, 0.3333, 0.4401], ["Si", 0.6667, 0.6667, 0.4401], ["Si", 0.8333, 0.0, 0.4401], ["Si", 0.6667, 0.1667, 0.4401], ["Si", 0.8333, 0.5, 0.4401], ["Si", 0.0, 0.8333, 0.4401], ["Si", 0.0, 0.3333, 0.4401], ["C", 1.0, 0.5, 0.4263], ["C", 0.1667, 0.8333, 0.4263], ["C", 0.0, 0.0, 0.4263], ["C", 0.1667, 0.3333, 0.4263], ["C", 0.3333, 0.6667, 0.4263], ["C", 0.3333, 0.1667, 0.4263], ["C", 0.5, 0.5, 0.4263], ["C", 0.6667, 0.8333, 0.4263], ["C", 0.5, 1.0, 0.4263], ["C", 0.6667, 0.3333, 0.4263], ["C", 0.8333, 0.6667, 0.4263], ["C", 0.8333, 0.1667, 0.4263], ["Si", 1.0, 0.5, 0.3843], ["Si", 0.1667, 0.8333, 0.3843], ["Si", 0.0, 0.0, 0.3843], ["Si", 0.1667, 0.3333, 0.3843], ["Si", 0.3333, 0.6667, 0.3843], ["Si", 0.3333, 0.1667, 0.3843], ["Si", 0.5, 0.5, 0.3843], ["Si", 0.6667, 0.8333, 0.3843], ["Si", 0.5, 1.0, 0.3843], ["Si", 0.6667, 0.3333, 0.3843], ["Si", 0.8333, 0.6667, 0.3843], ["Si", 0.8333, 0.1667, 0.3843], ["C", 0.1667, 0.6667, 0.3703], ["C", 0.3333, 0.0, 0.3703], ["C", 0.1667, 0.1667, 0.3703], ["C", 0.3333, 0.5, 0.3703], ["C", 0.5, 0.8333, 0.3703], ["C", 0.5, 0.3333, 0.3703], ["C", 0.6667, 0.6667, 0.3703], ["C", 0.8333, 0.0, 0.3703], ["C", 0.6667, 0.1667, 0.3703], ["C", 0.8333, 0.5, 0.3703], ["C", 0.0, 0.8333, 0.3703], ["C", 0.0, 0.3333, 0.3703], ["H", 0.1667, 0.6667, 0.3466], ["H", 0.3333, 0.0, 0.3466], ["H", 0.1667, 0.1667, 0.3466], ["H", 0.3333, 0.5, 0.3466], ["H", 0.5, 0.8333, 0.3466], ["H", 0.5, 0.3333, 0.3466], ["H", 0.6667, 0.6667, 0.3466], ["H", 0.8333, 0.0, 0.3466], ["H", 0.6667, 0.1667, 0.3466], ["H", 0.8333, 0.5, 0.3466], ["H", 0.0, 0.8333, 0.3466], ["H", 0.0, 0.3333, 0.3466], ["Si", 0.0047, 0.5094, 0.9967], ["Si", 0.1759, 0.8392, 0.0005], ["Si", 0.0042, 0.0007, 0.9993], ["Si", 0.1646, 0.3309, 0.9997], ["Si", 0.3323, 0.6665, 0.9988], ["Si", 0.3384, 0.1697, 0.0014], ["Si", 0.4957, 0.4992, 0.9988], ["Si", 0.6677, 0.8362, 0.9975], ["Si", 0.5, 0.0024, 0.0046], ["Si", 0.6709, 0.349, 0.0004], ["Si", 0.8373, 0.6723, 0.9992], ["Si", 0.8238, 0.1702, 0.9983], ["C", 0.17, 0.6701, 0.014], ["C", 0.3351, 0.0044, 0.016], ["C", 0.169, 0.1681, 0.0139], ["C", 0.3308, 0.4992, 0.0135], ["C", 0.5018, 0.8335, 0.0135], ["C", 0.5008, 0.3386, 0.0147], ["C", 0.666, 0.6685, 0.0122], ["C", 0.8337, 0.0028, 0.0122], ["C", 0.6643, 0.1753, 0.0148], ["C", 0.8393, 0.5078, 0.0137], ["C", 0.0038, 0.8355, 0.0138], ["C", 0.9986, 0.3359, 0.012], ["Si", 0.1667, 0.6665, 0.0554], ["Si", 0.3337, 0.0006, 0.057], ["Si", 0.1668, 0.167, 0.0558], ["Si", 0.3325, 0.4996, 0.0554], ["Si", 0.5005, 0.8332, 0.0558], ["Si", 0.5002, 0.3345, 0.056], ["Si", 0.6666, 0.6672, 0.0549], ["Si", 0.8333, 0.0003, 0.0548], ["Si", 0.6662, 0.1683, 0.0562], ["Si", 0.835, 0.5016, 0.0554], ["Si", 0.0003, 0.8332, 0.0555], ["Si", 0.9998, 0.3341, 0.0547], ["C", 0.1667, 0.5, 0.0697], ["C", 0.3333, 0.8333, 0.0697], ["C", 0.1667, 1.0, 0.0697], ["C", 0.3333, 0.3333, 0.0697], ["C", 0.5, 0.6667, 0.0697], ["C", 0.5, 0.1667, 0.0697], ["C", 0.6667, 0.5, 0.0697], ["C", 0.8333, 0.8333, 0.0697], ["C", 0.6667, 1.0, 0.0697], ["C", 0.8333, 0.3333, 0.0697], ["C", 0.0, 0.6667, 0.0697], ["C", 0.0, 0.1667, 0.0697], ["Si", 0.1667, 0.5, 0.1117], ["Si", 0.3333, 0.8333, 0.1117], ["Si", 0.1667, 1.0, 0.1117], ["Si", 0.3333, 0.3333, 0.1117], ["Si", 0.5, 0.6667, 0.1117], ["Si", 0.5, 0.1667, 0.1117], ["Si", 0.6667, 0.5, 0.1117], ["Si", 0.8333, 0.8333, 0.1117], ["Si", 0.6667, 1.0, 0.1117], ["Si", 0.8333, 0.3333, 0.1117], ["Si", 0.0, 0.6667, 0.1117], ["Si", 0.0, 0.1667, 0.1117], ["C", 0.1667, 0.6667, 0.1256], ["C", 0.3333, 0.0, 0.1256], ["C", 0.1667, 0.1667, 0.1256], ["C", 0.3333, 0.5, 0.1256], ["C", 0.5, 0.8333, 0.1256], ["C", 0.5, 0.3333, 0.1256], ["C", 0.6667, 0.6667, 0.1256], ["C", 0.8333, 0.0, 0.1256], ["C", 0.6667, 0.1667, 0.1256], ["C", 0.8333, 0.5, 0.1256], ["C", 0.0, 0.8333, 0.1256], ["C", 0.0, 0.3333, 0.1256], ["Si", 0.1667, 0.6667, 0.1675], ["Si", 0.3333, 0.0, 0.1675], ["Si", 0.1667, 0.1667, 0.1675], ["Si", 0.3333, 0.5, 0.1675], ["Si", 0.5, 0.8333, 0.1675], ["Si", 0.5, 0.3333, 0.1675], ["Si", 0.6667, 0.6667, 0.1675], ["Si", 0.8333, 0.0, 0.1675], ["Si", 0.6667, 0.1667, 0.1675], ["Si", 0.8333, 0.5, 0.1675], ["Si", 0.0, 0.8333, 0.1675], ["Si", 0.0, 0.3333, 0.1675], ["C", 1.0, 0.5, 0.1813], ["C", 0.1667, 0.8333, 0.1813], ["C", 0.0, 0.0, 0.1813], ["C", 0.1667, 0.3333, 0.1813], ["C", 0.3333, 0.6667, 0.1813], ["C", 0.3333, 0.1667, 0.1813], ["C", 0.5, 0.5, 0.1813], ["C", 0.6667, 0.8333, 0.1813], ["C", 0.5, 1.0, 0.1813], ["C", 0.6667, 0.3333, 0.1813], ["C", 0.8333, 0.6667, 0.1813], ["C", 0.8333, 0.1667, 0.1813], ["Si", 1.0, 0.5, 0.2233], ["Si", 0.1667, 0.8333, 0.2233], ["Si", 0.0, 0.0, 0.2233], ["Si", 0.1667, 0.3333, 0.2233], ["Si", 0.3333, 0.6667, 0.2233], ["Si", 0.3333, 0.1667, 0.2233], ["Si", 0.5, 0.5, 0.2233], ["Si", 0.6667, 0.8333, 0.2233], ["Si", 0.5, 1.0, 0.2233], ["Si", 0.6667, 0.3333, 0.2233], ["Si", 0.8333, 0.6667, 0.2233], ["Si", 0.8333, 0.1667, 0.2233], ["C", 0.1667, 0.6667, 0.2373], ["C", 0.3333, 0.0, 0.2373], ["C", 0.1667, 0.1667, 0.2373], ["C", 0.3333, 0.5, 0.2373], ["C", 0.5, 0.8333, 0.2373], ["C", 0.5, 0.3333, 0.2373], ["C", 0.6667, 0.6667, 0.2373], ["C", 0.8333, 0.0, 0.2373], ["C", 0.6667, 0.1667, 0.2373], ["C", 0.8333, 0.5, 0.2373], ["C", 0.0, 0.8333, 0.2373], ["C", 0.0, 0.3333, 0.2373], ["H", 0.1667, 0.6667, 0.261], ["H", 0.3333, 0.0, 0.261], ["H", 0.1667, 0.1667, 0.261], ["H", 0.3333, 0.5, 0.261], ["H", 0.5, 0.8333, 0.261], ["H", 0.5, 0.3333, 0.261], ["H", 0.6667, 0.6667, 0.261], ["H", 0.8333, 0.0, 0.261], ["H", 0.6667, 0.1667, 0.261], ["H", 0.8333, 0.5, 0.261], ["H", 0.0, 0.8333, 0.261], ["H", 0.0, 0.3333, 0.261], ["O", 0.4987, 0.0729, 0.7898], ["Hf", 0.5205, 0.2743, 0.8668], ["Hf", 0.3463, 0.5481, 0.8753], ["O", 0.6692, 0.3689, 0.9645], ["O", 0.7974, 0.784, 0.8361], ["O", 0.6455, 0.8183, 0.6461], ["La", 0.2827, 0.0236, 0.8179], ["O", 0.7971, 0.0286, 0.8862], ["O", 0.958, 0.2673, 0.7949], ["La", 0.5673, 0.1455, 0.9436], ["N", 0.723, 0.259, 0.8694], ["O", 0.1777, 0.8518, 0.6435], ["O", 0.6564, 0.3295, 0.6437], ["O", 0.2715, 0.6452, 0.9027], ["La", 0.6595, 0.5526, 0.9281], ["O", 0.3529, 0.1681, 0.9651], ["O", 0.3058, 0.4093, 0.9073], ["La", 0.4895, 0.8675, 0.6797], ["La", 0.5194, 0.8561, 0.794], ["O", 0.6802, 0.7645, 0.7803], ["Hf", 0.9777, 0.1288, 0.6734], ["O", 0.8199, 0.4837, 0.6966], ["Hf", 0.9511, 0.3985, 0.8737], ["O", 0.9365, 0.5571, 0.892], ["O", 0.5993, 0.1491, 0.699], ["O", 0.4436, 0.0608, 0.8588], ["O", 0.2292, 0.5007, 0.7363], ["O", 0.4994, 0.3879, 0.7014], ["Hf", 0.5395, 0.0987, 0.7447], ["La", 0.0199, 0.7335, 0.6809], ["O", 0.149, 0.4145, 0.8567], ["O", 0.3619, 0.2548, 0.84], ["O", 0.1388, 0.0907, 0.9079], ["O", 0.7333, 0.2815, 0.7563], ["O", 0.8088, 0.7211, 0.7195], ["O", 0.2079, 0.8631, 0.9654], ["N", 0.9504, 0.5005, 0.8332], ["O", 0.6578, 0.8319, 0.9602], ["O", 0.4617, 0.4628, 0.643], ["O", 0.0059, 0.329, 0.9106], ["Hf", 0.1506, 0.0293, 0.744], ["Hf", 0.9202, 0.865, 0.7952], ["O", 0.4791, 0.2864, 0.9095], ["Hf", 0.8793, 0.6392, 0.855], ["O", 0.546, 0.7142, 0.7112], ["Hf", 0.2822, 0.2455, 0.9317], ["La", 0.1908, 0.4834, 0.6794], ["O", 0.0525, 0.0522, 0.8199], ["O", 0.3776, 0.15, 0.7389], ["O", 0.5409, 0.6678, 0.9008], ["La", 0.755, 0.2651, 0.8089], ["N", 0.023, 0.5324, 0.9594], ["Hf", 0.7797, 0.3082, 0.6756], ["Hf", 0.6258, 0.5941, 0.8132], ["N", 0.3369, 0.658, 0.9615], ["La", 0.9389, 0.2129, 0.7457], ["O", 0.0169, 0.0007, 0.9637], ["Hf", 0.1587, 0.4904, 0.9374], ["Hf", 0.4877, 0.7682, 0.931], ["O", 0.4885, 0.0131, 0.6435], ["La", 0.3824, 0.4017, 0.7411], ["La", 0.6426, 0.6046, 0.6753], ["Hf", 0.7297, 0.8483, 0.7341], ["O", 0.3343, 0.6674, 0.6449], ["O", 0.2597, 0.7066, 0.7907], ["O", 0.1824, 0.221, 0.7649], ["O", 0.6674, 0.0164, 0.8288], ["O", 0.5407, 0.452, 0.7805], ["O", 0.524, 0.9518, 0.9112], ["O", 0.8406, 0.6795, 0.9626], ["La", 0.7705, 0.5171, 0.7471], ["O", 0.9877, 0.4866, 0.6464], ["O", 0.8248, 0.9978, 0.7017], ["La", 0.3657, 0.1659, 0.6795], ["O", 0.6552, 0.4862, 0.8508], ["O", 0.4852, 0.4855, 0.9625], ["O", 0.1599, 0.9564, 0.7043], ["O", 0.2068, 0.6935, 0.6993], ["O", 0.0159, 0.5818, 0.757], ["La", 0.0451, 0.7516, 0.9308], ["N", 0.7809, 0.1615, 0.9622], ["N", 0.8384, 0.6336, 0.7972], ["O", 0.6837, 0.0058, 0.7533], ["O", 0.8278, 0.1659, 0.6452], ["O", 0.9337, 0.9768, 0.7562], ["O", 0.9502, 0.2973, 0.6948], ["O", 0.9984, 0.9982, 0.6443], ["O", 0.0717, 0.8045, 0.8377], ["O", 0.1554, 0.2107, 0.7001], ["Hf", 0.6292, 0.0427, 0.8704], ["O", 0.1364, 0.3035, 0.6434], ["La", 0.9007, 0.088, 0.9341], ["La", 0.9634, 0.9775, 0.8683], ["La", 0.1778, 0.3108, 0.8132], ["O", 0.4505, 0.5965, 0.8335], ["O", 0.4095, 0.8775, 0.7395], ["O", 0.8387, 0.6709, 0.6432], ["Hf", 0.2248, 0.6799, 0.7437], ["Hf", 0.0468, 0.6581, 0.8006], ["N", 0.1131, 0.8834, 0.7772], ["O", 0.8806, 0.7589, 0.893], ["O", 0.1655, 0.3194, 0.9618]]}, "structure_after_r2scan": {"lattice_angstrom": [[9.228, 5.328, 0.0], [-9.228, 5.328, 0.0], [0.0, 0.0, 45.099]], "sites_fractional": [["Si", 0.9951, 0.4943, 0.6098], ["Si", 0.1659, 0.8343, 0.6085], ["Si", 0.9974, 0.993, 0.6076], ["Si", 0.1608, 0.3289, 0.6077], ["Si", 0.3325, 0.6666, 0.6099], ["Si", 0.3314, 0.1644, 0.5985], ["Si", 0.4899, 0.4952, 0.6078], ["Si", 0.6653, 0.827, 0.6083], ["Si", 0.4988, 0.9994, 0.6084], ["Si", 0.6655, 0.33, 0.6079], ["Si", 0.8327, 0.6636, 0.6071], ["Si", 0.8302, 0.1605, 0.6081], ["C", 0.1639, 0.6644, 0.5956], ["C", 0.3329, 0.9981, 0.5929], ["C", 0.1636, 0.1636, 0.5933], ["C", 0.3265, 0.4975, 0.594], ["C", 0.4988, 0.832, 0.5947], ["C", 0.4992, 0.3319, 0.5935], ["C", 0.6625, 0.6604, 0.5938], ["C", 0.8319, 0.9958, 0.594], ["C", 0.6654, 0.1641, 0.594], ["C", 0.8312, 0.496, 0.5939], ["C", 0.9991, 0.8307, 0.5932], ["C", 0.9958, 0.3292, 0.5941], ["Si", 0.1655, 0.6655, 0.5531], ["Si", 0.3334, 0.9989, 0.5508], ["Si", 0.1653, 0.1662, 0.5508], ["Si", 0.3318, 0.5005, 0.5523], ["Si", 0.5, 0.8331, 0.5526], ["Si", 0.501, 0.334, 0.551], ["Si", 0.6657, 0.6658, 0.5522], ["Si", 0.8326, 0.9988, 0.5522], ["Si", 0.6672, 0.1661, 0.5522], ["Si", 0.8336, 0.499, 0.5522], ["Si", 0.9993, 0.8323, 0.5519], ["Si", 0.9992, 0.3334, 0.5523], ["C", 0.1667, 0.5, 0.538], ["C", 0.3333, 0.8333, 0.538], ["C", 0.1667, 1.0, 0.538], ["C", 0.3333, 0.3333, 0.538], ["C", 0.5, 0.6667, 0.538], ["C", 0.5, 0.1667, 0.538], ["C", 0.6667, 0.5, 0.538], ["C", 0.8333, 0.8333, 0.538], ["C", 0.6667, 1.0, 0.538], ["C", 0.8333, 0.3333, 0.538], ["C", 0.0, 0.6667, 0.538], ["C", 0.0, 0.1667, 0.538], ["Si", 0.1667, 0.5, 0.496], ["Si", 0.3333, 0.8333, 0.496], ["Si", 0.1667, 1.0, 0.496], ["Si", 0.3333, 0.3333, 0.496], ["Si", 0.5, 0.6667, 0.496], ["Si", 0.5, 0.1667, 0.496], ["Si", 0.6667, 0.5, 0.496], ["Si", 0.8333, 0.8333, 0.496], ["Si", 0.6667, 1.0, 0.496], ["Si", 0.8333, 0.3333, 0.496], ["Si", 0.0, 0.6667, 0.496], ["Si", 0.0, 0.1667, 0.496], ["C", 0.1667, 0.6667, 0.482], ["C", 0.3333, 0.0, 0.482], ["C", 0.1667, 0.1667, 0.482], ["C", 0.3333, 0.5, 0.482], ["C", 0.5, 0.8333, 0.482], ["C", 0.5, 0.3333, 0.482], ["C", 0.6667, 0.6667, 0.482], ["C", 0.8333, 0.0, 0.482], ["C", 0.6667, 0.1667, 0.482], ["C", 0.8333, 0.5, 0.482], ["C", 0.0, 0.8333, 0.482], ["C", 0.0, 0.3333, 0.482], ["Si", 0.1667, 0.6667, 0.4401], ["Si", 0.3333, 0.0, 0.4401], ["Si", 0.1667, 0.1667, 0.4401], ["Si", 0.3333, 0.5, 0.4401], ["Si", 0.5, 0.8333, 0.4401], ["Si", 0.5, 0.3333, 0.4401], ["Si", 0.6667, 0.6667, 0.4401], ["Si", 0.8333, 0.0, 0.4401], ["Si", 0.6667, 0.1667, 0.4401], ["Si", 0.8333, 0.5, 0.4401], ["Si", 0.0, 0.8333, 0.4401], ["Si", 0.0, 0.3333, 0.4401], ["C", 1.0, 0.5, 0.4263], ["C", 0.1667, 0.8333, 0.4263], ["C", 0.0, 0.0, 0.4263], ["C", 0.1667, 0.3333, 0.4263], ["C", 0.3333, 0.6667, 0.4263], ["C", 0.3333, 0.1667, 0.4263], ["C", 0.5, 0.5, 0.4263], ["C", 0.6667, 0.8333, 0.4263], ["C", 0.5, 1.0, 0.4263], ["C", 0.6667, 0.3333, 0.4263], ["C", 0.8333, 0.6667, 0.4263], ["C", 0.8333, 0.1667, 0.4263], ["Si", 1.0, 0.5, 0.3843], ["Si", 0.1667, 0.8333, 0.3843], ["Si", 0.0, 0.0, 0.3843], ["Si", 0.1667, 0.3333, 0.3843], ["Si", 0.3333, 0.6667, 0.3843], ["Si", 0.3333, 0.1667, 0.3843], ["Si", 0.5, 0.5, 0.3843], ["Si", 0.6667, 0.8333, 0.3843], ["Si", 0.5, 1.0, 0.3843], ["Si", 0.6667, 0.3333, 0.3843], ["Si", 0.8333, 0.6667, 0.3843], ["Si", 0.8333, 0.1667, 0.3843], ["C", 0.1667, 0.6667, 0.3703], ["C", 0.3333, 0.0, 0.3703], ["C", 0.1667, 0.1667, 0.3703], ["C", 0.3333, 0.5, 0.3703], ["C", 0.5, 0.8333, 0.3703], ["C", 0.5, 0.3333, 0.3703], ["C", 0.6667, 0.6667, 0.3703], ["C", 0.8333, 0.0, 0.3703], ["C", 0.6667, 0.1667, 0.3703], ["C", 0.8333, 0.5, 0.3703], ["C", 0.0, 0.8333, 0.3703], ["C", 0.0, 0.3333, 0.3703], ["H", 0.1667, 0.6667, 0.3466], ["H", 0.3333, 0.0, 0.3466], ["H", 0.1667, 0.1667, 0.3466], ["H", 0.3333, 0.5, 0.3466], ["H", 0.5, 0.8333, 0.3466], ["H", 0.5, 0.3333, 0.3466], ["H", 0.6667, 0.6667, 0.3466], ["H", 0.8333, 0.0, 0.3466], ["H", 0.6667, 0.1667, 0.3466], ["H", 0.8333, 0.5, 0.3466], ["H", 0.0, 0.8333, 0.3466], ["H", 0.0, 0.3333, 0.3466], ["Si", 0.9999, 0.5068, 0.9975], ["Si", 0.1724, 0.8398, 0.9997], ["Si", 0.0043, 0.0087, 0.9997], ["Si", 0.1667, 0.3372, 0.0011], ["Si", 0.3262, 0.666, 0.9989], ["Si", 0.3346, 0.1755, 0.0], ["Si", 0.499, 0.5094, 0.9985], ["Si", 0.6677, 0.8354, 0.9997], ["Si", 0.5005, 0.0027, 0.0106], ["Si", 0.6649, 0.343, 0.9999], ["Si", 0.8344, 0.6716, 0.9982], ["Si", 0.8228, 0.1684, 0.9974], ["C", 0.166, 0.6715, 0.0141], ["C", 0.335, 0.0079, 0.0147], ["C", 0.1687, 0.1717, 0.0146], ["C", 0.3327, 0.5042, 0.0142], ["C", 0.4989, 0.8334, 0.0138], ["C", 0.4986, 0.3415, 0.0135], ["C", 0.6679, 0.6705, 0.0135], ["C", 0.833, 0.004, 0.0127], ["C", 0.6641, 0.1741, 0.015], ["C", 0.8334, 0.5049, 0.0132], ["C", 0.0024, 0.8389, 0.0126], ["C", 0.9962, 0.3351, 0.0123], ["Si", 0.1655, 0.6663, 0.0553], ["Si", 0.3327, 0.0013, 0.057], ["Si", 0.1672, 0.1679, 0.056], ["Si", 0.333, 0.5004, 0.0556], ["Si", 0.4995, 0.8318, 0.0566], ["Si", 0.4995, 0.3357, 0.0554], ["Si", 0.6674, 0.667, 0.0553], ["Si", 0.8339, 0.0007, 0.055], ["Si", 0.6673, 0.1689, 0.057], ["Si", 0.8336, 0.5013, 0.0551], ["Si", 0.9995, 0.8332, 0.0549], ["Si", 0.9991, 0.3334, 0.0547], ["C", 0.1667, 0.5, 0.0697], ["C", 0.3333, 0.8333, 0.0697], ["C", 0.1667, 1.0, 0.0697], ["C", 0.3333, 0.3333, 0.0697], ["C", 0.5, 0.6667, 0.0697], ["C", 0.5, 0.1667, 0.0697], ["C", 0.6667, 0.5, 0.0697], ["C", 0.8333, 0.8333, 0.0697], ["C", 0.6667, 1.0, 0.0697], ["C", 0.8333, 0.3333, 0.0697], ["C", 0.0, 0.6667, 0.0697], ["C", 0.0, 0.1667, 0.0697], ["Si", 0.1667, 0.5, 0.1117], ["Si", 0.3333, 0.8333, 0.1117], ["Si", 0.1667, 1.0, 0.1117], ["Si", 0.3333, 0.3333, 0.1117], ["Si", 0.5, 0.6667, 0.1117], ["Si", 0.5, 0.1667, 0.1117], ["Si", 0.6667, 0.5, 0.1117], ["Si", 0.8333, 0.8333, 0.1117], ["Si", 0.6667, 1.0, 0.1117], ["Si", 0.8333, 0.3333, 0.1117], ["Si", 0.0, 0.6667, 0.1117], ["Si", 0.0, 0.1667, 0.1117], ["C", 0.1667, 0.6667, 0.1256], ["C", 0.3333, 0.0, 0.1256], ["C", 0.1667, 0.1667, 0.1256], ["C", 0.3333, 0.5, 0.1256], ["C", 0.5, 0.8333, 0.1256], ["C", 0.5, 0.3333, 0.1256], ["C", 0.6667, 0.6667, 0.1256], ["C", 0.8333, 0.0, 0.1256], ["C", 0.6667, 0.1667, 0.1256], ["C", 0.8333, 0.5, 0.1256], ["C", 0.0, 0.8333, 0.1256], ["C", 0.0, 0.3333, 0.1256], ["Si", 0.1667, 0.6667, 0.1675], ["Si", 0.3333, 0.0, 0.1675], ["Si", 0.1667, 0.1667, 0.1675], ["Si", 0.3333, 0.5, 0.1675], ["Si", 0.5, 0.8333, 0.1675], ["Si", 0.5, 0.3333, 0.1675], ["Si", 0.6667, 0.6667, 0.1675], ["Si", 0.8333, 0.0, 0.1675], ["Si", 0.6667, 0.1667, 0.1675], ["Si", 0.8333, 0.5, 0.1675], ["Si", 0.0, 0.8333, 0.1675], ["Si", 0.0, 0.3333, 0.1675], ["C", 1.0, 0.5, 0.1813], ["C", 0.1667, 0.8333, 0.1813], ["C", 0.0, 0.0, 0.1813], ["C", 0.1667, 0.3333, 0.1813], ["C", 0.3333, 0.6667, 0.1813], ["C", 0.3333, 0.1667, 0.1813], ["C", 0.5, 0.5, 0.1813], ["C", 0.6667, 0.8333, 0.1813], ["C", 0.5, 1.0, 0.1813], ["C", 0.6667, 0.3333, 0.1813], ["C", 0.8333, 0.6667, 0.1813], ["C", 0.8333, 0.1667, 0.1813], ["Si", 1.0, 0.5, 0.2233], ["Si", 0.1667, 0.8333, 0.2233], ["Si", 0.0, 0.0, 0.2233], ["Si", 0.1667, 0.3333, 0.2233], ["Si", 0.3333, 0.6667, 0.2233], ["Si", 0.3333, 0.1667, 0.2233], ["Si", 0.5, 0.5, 0.2233], ["Si", 0.6667, 0.8333, 0.2233], ["Si", 0.5, 1.0, 0.2233], ["Si", 0.6667, 0.3333, 0.2233], ["Si", 0.8333, 0.6667, 0.2233], ["Si", 0.8333, 0.1667, 0.2233], ["C", 0.1667, 0.6667, 0.2373], ["C", 0.3333, 0.0, 0.2373], ["C", 0.1667, 0.1667, 0.2373], ["C", 0.3333, 0.5, 0.2373], ["C", 0.5, 0.8333, 0.2373], ["C", 0.5, 0.3333, 0.2373], ["C", 0.6667, 0.6667, 0.2373], ["C", 0.8333, 0.0, 0.2373], ["C", 0.6667, 0.1667, 0.2373], ["C", 0.8333, 0.5, 0.2373], ["C", 0.0, 0.8333, 0.2373], ["C", 0.0, 0.3333, 0.2373], ["H", 0.1667, 0.6667, 0.261], ["H", 0.3333, 0.0, 0.261], ["H", 0.1667, 0.1667, 0.261], ["H", 0.3333, 0.5, 0.261], ["H", 0.5, 0.8333, 0.261], ["H", 0.5, 0.3333, 0.261], ["H", 0.6667, 0.6667, 0.261], ["H", 0.8333, 0.0, 0.261], ["H", 0.6667, 0.1667, 0.261], ["H", 0.8333, 0.5, 0.261], ["H", 0.0, 0.8333, 0.261], ["H", 0.0, 0.3333, 0.261], ["O", 0.5127, 0.0363, 0.7898], ["Hf", 0.5329, 0.227, 0.8654], ["Hf", 0.3584, 0.4947, 0.8767], ["O", 0.6475, 0.3359, 0.9641], ["O", 0.7863, 0.757, 0.8313], ["O", 0.6667, 0.8168, 0.6441], ["La", 0.2917, 0.9562, 0.8192], ["O", 0.8509, 0.0614, 0.8799], ["O", 0.975, 0.2123, 0.7955], ["La", 0.5322, 0.1026, 0.9434], ["N", 0.7266, 0.2169, 0.8666], ["O", 0.1835, 0.8621, 0.6436], ["O", 0.6588, 0.3254, 0.6442], ["O", 0.2902, 0.6004, 0.9036], ["La", 0.6413, 0.4942, 0.9261], ["O", 0.3356, 0.1734, 0.9632], ["O", 0.3388, 0.3524, 0.907], ["La", 0.5567, 0.8788, 0.6782], ["La", 0.54, 0.8143, 0.7915], ["O", 0.7049, 0.7256, 0.7753], ["Hf", 0.9898, 0.1287, 0.6733], ["O", 0.8132, 0.465, 0.6969], ["Hf", 0.9591, 0.3166, 0.8751], ["O", 0.9718, 0.4949, 0.8952], ["O", 0.6188, 0.1278, 0.6984], ["O", 0.4466, 0.0055, 0.8633], ["O", 0.2771, 0.5059, 0.7387], ["O", 0.4817, 0.3457, 0.6977], ["Hf", 0.5576, 0.0696, 0.7453], ["La", 0.0249, 0.7156, 0.6798], ["O", 0.1596, 0.3493, 0.8602], ["O", 0.3764, 0.1964, 0.8364], ["O", 0.1068, 0.0164, 0.909], ["O", 0.7476, 0.254, 0.7565], ["O", 0.8369, 0.7036, 0.718], ["O", 0.2054, 0.8673, 0.9646], ["N", 0.9684, 0.4376, 0.836], ["O", 0.6548, 0.8258, 0.9633], ["O", 0.4656, 0.4738, 0.6429], ["O", 0.0371, 0.2777, 0.9162], ["Hf", 0.1675, 0.9942, 0.7454], ["Hf", 0.9281, 0.8221, 0.7936], ["O", 0.5194, 0.248, 0.9079], ["Hf", 0.8958, 0.5643, 0.8592], ["O", 0.5737, 0.698, 0.7082], ["Hf", 0.2016, 0.1918, 0.9334], ["La", 0.2233, 0.4812, 0.6814], ["O", 0.0684, 0.9929, 0.8212], ["O", 0.3942, 0.1154, 0.7374], ["O", 0.5539, 0.6319, 0.9005], ["La", 0.772, 0.2154, 0.8079], ["N", 0.0096, 0.5219, 0.9601], ["Hf", 0.7946, 0.3017, 0.6746], ["Hf", 0.6435, 0.5496, 0.8151], ["N", 0.3211, 0.6553, 0.9615], ["La", 0.9657, 0.1927, 0.7451], ["O", 0.022, 0.0342, 0.9637], ["Hf", 0.1415, 0.4776, 0.9379], ["Hf", 0.4875, 0.7133, 0.9337], ["O", 0.4899, 0.0065, 0.6442], ["La", 0.3977, 0.3691, 0.7413], ["La", 0.6496, 0.5627, 0.6762], ["Hf", 0.755, 0.8252, 0.7323], ["O", 0.3402, 0.6696, 0.6462], ["O", 0.28, 0.6982, 0.7947], ["O", 0.2065, 0.1868, 0.7661], ["O", 0.663, 0.9618, 0.8294], ["O", 0.5677, 0.4256, 0.7792], ["O", 0.5713, 0.9186, 0.9144], ["O", 0.8359, 0.6733, 0.9617], ["La", 0.7999, 0.4966, 0.7494], ["O", 0.983, 0.4789, 0.6462], ["O", 0.8318, 0.9859, 0.7004], ["La", 0.3803, 0.1147, 0.6807], ["O", 0.6694, 0.444, 0.852], ["O", 0.505, 0.529, 0.9621], ["O", 0.1666, 0.937, 0.704], ["O", 0.1719, 0.6454, 0.7045], ["O", 0.0283, 0.5171, 0.7633], ["La", 0.0384, 0.7319, 0.9305], ["N", 0.7663, 0.1465, 0.9617], ["N", 0.856, 0.5903, 0.8017], ["O", 0.7016, 0.9775, 0.7538], ["O", 0.8276, 0.1544, 0.6449], ["O", 0.9562, 0.9509, 0.7555], ["O", 0.9634, 0.2959, 0.6944], ["O", 0.0084, 0.0014, 0.6435], ["O", 0.0753, 0.7422, 0.843], ["O", 0.1495, 0.2035, 0.703], ["Hf", 0.6349, 0.0014, 0.8701], ["O", 0.1416, 0.3044, 0.6437], ["La", 0.84, 0.0276, 0.9329], ["La", 0.9488, 0.9121, 0.8664], ["La", 0.1974, 0.256, 0.8153], ["O", 0.4525, 0.5299, 0.8349], ["O", 0.4236, 0.849, 0.7387], ["O", 0.8425, 0.6657, 0.6427], ["Hf", 0.2339, 0.661, 0.7463], ["Hf", 0.0585, 0.6022, 0.8047], ["N", 0.1197, 0.8322, 0.7755], ["O", 0.8666, 0.6835, 0.8928], ["O", 0.1782, 0.3375, 0.9644]]}, "definitions": "The barrier for holes is the channel's valence edge less the insulator's, and that for electrons is the insulator's conduction edge less the channel's. By our own rule, the glass's valence edge passes over one filled level for every 20 anions, which in oxides usually puts it 0.2 to 0.7 eV under the highest, and with nitrogen can put it further. Its conduction edge passes over up to as many empty levels that are spread over fewer than ten atoms.", "run_times": ["r²SCAN and HSE06 on the channel's crystal (8 atoms): 8 s on 16 vCPUs (Intel Xeon).", "melt, quench and vibrations of the glass with PET-MAD, 6 runs (96 atoms): 1,494 to 1,946 s each on 4 vCPUs (AMD EPYC).", "r²SCAN relaxation of the glass in the DFT code, 6 runs (96 atoms): 214 to 1,687 s each on 16 vCPUs (Intel Xeon).", "levels of the glass in the DFT code, once with HSE06 and twice with dielectric-dependent PBE0, 6 runs (96 atoms): 735 to 1,010 s each on 16 vCPUs (Intel Xeon).", "melt and quench of the insulator on the channel with PET-MAD, 10 runs (270 atoms): 525 to 1,299 s each on 16 vCPUs (AMD EPYC, Intel Xeon).", "r²SCAN relaxation of the stack in the DFT code, 10 runs (366 atoms): 244 to 863 s each on 16 vCPUs (Intel Xeon)."]}